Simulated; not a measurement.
{"formula": "CrP3O9", "space_group": "P2_1/c", "property": "electric field gradients and quadrupole couplings", "method": {"name": "r²SCAN+U (U = 1 eV on Cr)", "program": "dft", "known_error": "In our tests on 74 crystals, none a known magnet or with a U, 83 quadrupole couplings lay typically 10% from the measured ones, but small ones can be far off, and in four salts with nearly degenerate d orbitals Fe's Mössbauer splittings were mostly 1.6 to 3 times too large."}, "notes": ["The gradients are for atoms at rest. Vzz is the tensor's principal value of largest size. A coupling is the size of eQVzz/h, for the isotope's tabulated quadrupole moment Q (Stone, IAEA, INDC(NDS)-0833, 2021). A site's number counts its element's sites in the structure's order.", "The gradients are those of the magnetic state, whose order, uneven filling of the orbitals or slight distortion can give a site a gradient or an asymmetry that the structure's symmetry forbids. Where it makes a site's atoms differ, the largest is given. An NQR line leaves out the hyperfine field of that order, which would split it.", "The remaining notes are on the crystal's structure and ground state.", "In our tests on oxides, the gap in r²SCAN with a U missed measured ones by 0.5 eV on average, and was about as often too wide as too narrow.", "r²SCAN+U can choose the wrong magnetic order, or give one to a crystal that really has none."], "caution": "The crystal's structure or ground state is in some doubt; see the notes after the results.", "structure": {"cell": {"a": 6.249, "b": 15.288, "c": 8.342, "beta": 105.94}, "sites": [["Cr", "4e", 0.1181, 0.1371, 0.376], ["P", "4e", 0.1498, 0.0444, 0.7208], ["P", "4e", 0.2067, 0.1609, 0.0161], ["P", "4e", 0.4126, 0.6127, 0.208], ["O", "4e", 0.0531, 0.0111, 0.3397], ["O", "4e", 0.0666, 0.1533, 0.1339], ["O", "4e", 0.1621, 0.0744, 0.9051], ["O", "4e", 0.1729, 0.1221, 0.6193], ["O", "4e", 0.183, 0.2377, 0.9047], ["O", "4e", 0.1976, 0.6595, 0.1442], ["O", "4e", 0.3698, 0.5138, 0.2536], ["O", "4e", 0.4339, 0.1124, 0.4002], ["O", "4e", 0.4648, 0.1518, 0.113]], "relaxed_in": "r²SCAN+U (U = 1 eV on Cr)", "starting_structure": "a measured one from the Crystallography Open Database"}, "values": {"sites": {"Cr": {"Vzz_1e21_V_per_m2": -0.37, "asymmetry": 0.3, "isotope": "53Cr", "quadrupole_coupling_size_MHz": 1.33, "highest_NQR_line_MHz": 0.678}, "P1": {"Vzz_1e21_V_per_m2": -6.52, "asymmetry": 0.52}, "P2": {"Vzz_1e21_V_per_m2": -6.95, "asymmetry": 0.57}, "P3": {"Vzz_1e21_V_per_m2": -7.34, "asymmetry": 0.44}, "O1": {"Vzz_1e21_V_per_m2": 9.85, "asymmetry": 0.31, "Vzz_axis": "towards a neighbouring P", "isotope": "17O", "quadrupole_coupling_size_MHz": 6.1, "highest_NQR_line_MHz": 1.8}, "O2": {"Vzz_1e21_V_per_m2": 9.82, "asymmetry": 0.32, "Vzz_axis": "towards a neighbouring P", "isotope": "17O", "quadrupole_coupling_size_MHz": 6.08, "highest_NQR_line_MHz": 1.79}, "O3": {"Vzz_1e21_V_per_m2": 14.3, "asymmetry": 0.25, "Vzz_axis": "at 20° to its shortest bond (to P)", "isotope": "17O", "quadrupole_coupling_size_MHz": 8.86, "highest_NQR_line_MHz": 2.63}, "O4": {"Vzz_1e21_V_per_m2": 9.6, "asymmetry": 0.31, "Vzz_axis": "at 12° to its shortest bond (to P)", "isotope": "17O", "quadrupole_coupling_size_MHz": 5.94, "highest_NQR_line_MHz": 1.75}, "O5": {"Vzz_1e21_V_per_m2": 10.2, "asymmetry": 0.12, "Vzz_axis": "towards a neighbouring P", "isotope": "17O", "quadrupole_coupling_size_MHz": 6.32, "highest_NQR_line_MHz": 1.89}, "O6": {"Vzz_1e21_V_per_m2": 9.76, "asymmetry": 0.25, "Vzz_axis": "towards a neighbouring P", "isotope": "17O", "quadrupole_coupling_size_MHz": 6.04, "highest_NQR_line_MHz": 1.79}, "O7": {"Vzz_1e21_V_per_m2": 13.7, "asymmetry": 0.38, "Vzz_axis": "at 23° to its shortest bond (to P)", "isotope": "17O", "quadrupole_coupling_size_MHz": 8.47, "highest_NQR_line_MHz": 2.47}, "O8": {"Vzz_1e21_V_per_m2": 9.78, "asymmetry": 0.26, "Vzz_axis": "towards a neighbouring P", "isotope": "17O", "quadrupole_coupling_size_MHz": 6.06, "highest_NQR_line_MHz": 1.79}, "O9": {"Vzz_1e21_V_per_m2": 13.5, "asymmetry": 0.34, "Vzz_axis": "at 24° to its shortest bond (to P)", "isotope": "17O", "quadrupole_coupling_size_MHz": 8.35, "highest_NQR_line_MHz": 2.45}}}, "ground_state": {"method": "r²SCAN+U", "program": "dft", "energy_above_hull_meV_per_atom": 0, "magnetic_order": "antiferromagnetic", "kind_of_order_is_decided_in_this_method": false}, "notes_on_the_results": {"notes": ["By Löwdin's projections, O3's p orbital along the axis of Vzz holds 1.47 electrons, and the two across it 1.82 each on average; O7's p orbital along the axis of Vzz holds 1.48 electrons, and the two across it 1.81 each on average; O9's p orbital along the axis of Vzz holds 1.48 electrons, and the two across it 1.80 each on average. These counts move charge from anions to cations, so they compare only between sites with like neighbours, and to about 0.03 electron. In our tests such counts followed large changes of a gradient, but not always those of about 10%.", "The remaining notes are on the crystal's structure and ground state.", "The magnetic order is undecided, since the lowest states are too close to rank with confidence.", "The gap depends on the order: in r²SCAN+U and on the same k-points, another state, with a net moment of 3.0 μB per formula unit, has a gap that is 0.07 eV narrower."]}, "run_times": {"this_property": ["r²SCAN+U single point with electric field gradients (52 atoms, 60 k-points, spin-polarised): 87 s on 16 vCPUs (AMD EPYC).", "r²SCAN+U single point (52 atoms, 60 k-points, spin-polarised): 2.4 min on 16 vCPUs (AMD EPYC).", "Together these used 61 vCPU-minutes."]}}